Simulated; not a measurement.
{"formula": "Pd3GaSb", "space_group": "P2_1/m", "property": "relaxed structure and formation energy", "method": {"name": "r²SCAN", "program": "dft", "known_error": "On compounds other than oxides and halides in our tests, it missed measured formation enthalpies by 0.06 eV per atom and volumes by 1.6% on average. Its competing phases and elements may have used any of our builds. Put on one zero, their energies agreed within 0.13 meV per atom in nine of ten, but about one magnetic run in fifty ended in another state."}, "notes": ["A learned potential took the relaxation's first steps, and DFT finished it. No distortion of lower symmetry was looked for, except any that an order of spins or orbitals brings, so the crystal may be unstable against one.", "The values with spin–orbit coupling rest on a further run, with no atom moved. All the others leave it out.", "The hull is built from a list of measured and predicted phases of these elements, in the same method. Most of those were relaxed by a learned potential and then loosely by DFT, which in a few left the potential's cell as it was.", "In our tests the cohesive energies of 22 transition metals missed by 0.4 eV per atom on average, and a compound carries its elements' errors in proportion.", "The states at the Fermi level are averaged over about 0.1 eV.", "A label such as Pd1 counts that element's sites, in the structure's order.", "The formation energy is relative to fcc Pd (ferromagnetic in r²SCAN, unlike the real metal; the moments lower that metal by about 10 meV per Pd atom), α-Ga and rhombohedral Sb.", "Our list of phases has no other structure of this formula, so none was compared."], "values": {"formation_energy_eV_per_atom": -0.468, "energy_above_hull_meV_per_atom": 91, "cohesive_energy_eV_per_atom": 4.0, "band_gap_eV": 0.0, "states_at_fermi_level_per_eV_per_atom": 0.31, "unenhanced_sommerfeld_coefficient_mJ_per_K2_per_mol_of_atoms": 0.73, "density_g_per_cm3": 9.69, "volume_Å3_per_atom": 17.5, "magnetic_order": "none", "formation_energy_with_spin_orbit_eV_per_atom": -0.461, "band_gap_with_spin_orbit_eV": 0.0, "states_at_fermi_level_with_spin_orbit_per_eV_per_atom": 0.31, "dimensions_of_bonding": 3, "is_polar": false, "nearest_neighbours_Å": {"Pd–Ga": 2.43, "Pd–Sb": 2.58}, "neighbours": {"Pd1": "1 Ga at 2.43 Å, 3 Sb (2 at 2.58 and 1 at 2.85 Å) and 6 Pd at 2.71 to 3.04 Å", "Pd2": "3 Ga (2 at 2.51 and 1 at 2.77 Å), 3 Sb (1 at 2.66 and 2 at 3.01 Å) and 4 Pd (1 at 2.78, 1 at 2.95 and 2 at 3.14 Å)", "Pd3": "3 Sb (1 at 2.63 and 2 at 3.03 Å), 2 Ga at 2.65 Å and 6 Pd at 2.91 to 3.04 Å", "Ga": "6 Pd at 2.43 to 2.77 Å and 2 Ga at 2.97 Å", "Sb": "9 Pd at 2.58 to 3.03 Å"}, "shortest_distances_of_other_pairs_Å": {"Ga–Sb": 3.71, "Sb–Sb": 3.73}, "lowest_mixture_of_other_formulas": [{"formula": "Pd2Ga", "space_group": "Pnma", "share_of_atoms": 0.6, "formation_energy_eV_per_atom": -0.645, "structure_is_from": "the Materials Project"}, {"formula": "PdSb", "space_group": "P6_3/mmc", "share_of_atoms": 0.4, "formation_energy_eV_per_atom": -0.429, "structure_is_from": "the Materials Project"}], "energy_above_that_mixture_meV_per_atom": 91}, "structure": {"cell": {"a": 6.489, "b": 3.73, "c": 7.688, "beta": 109.88}, "sites": [["Pd", "2e", 0.0354, 0.25, 0.1349], ["Pd", "2e", 0.3065, 0.25, 0.5035], ["Pd", "2e", 0.318, 0.25, 0.89], ["Ga", "2e", 0.853, 0.25, 0.363], ["Sb", "2e", 0.672, 0.25, 0.7972]], "relaxed_in": "r²SCAN", "before_relaxation": {"source": "a calculated one from the Alexandria database", "space_group": "P2_1/m", "cell": {"a": 6.393, "b": 3.855, "c": 7.762, "beta": 110.18}, "sites": [["Pd", "2e", 0.0251, 0.25, 0.1314], ["Pd", "2e", 0.307, 0.25, 0.4982], ["Pd", "2e", 0.3239, 0.25, 0.8886], ["Ga", "2e", 0.8406, 0.25, 0.3614], ["Sb", "2e", 0.6806, 0.25, 0.7914]]}}, "notes_on_the_results": {"notes": ["No lower state came from starting with parallel spins."]}, "run_times": {"relaxation_and_ground_state": ["The learned potential PET-MAD, first guess at the structure, which DFT may not use (10 atoms): 12 s on 4 vCPUs (AMD EPYC).", "r²SCAN single point, 2 runs (10 atoms): 20 s (192 k-points, light settings) and 23 s (48 k-points, spin-polarised) on 4 vCPUs (Intel Xeon).", "r²SCAN single point, 3 runs (10 atoms): from 8 s (490 k-points) to 13 s (192 k-points, spin-polarised, light settings) on 16 vCPUs, summing to 31 s.", "r²SCAN relaxation, 2 runs (10 atoms, 6 steps): 14 s (490 k-points) and 26 s (240 k-points) on 16 vCPUs.", "r²SCAN single point with band energies (10 atoms, 270 k-points, bands at 326 k-points): 10 s on 16 vCPUs (AMD EPYC).", "r²SCAN single point with density of states (10 atoms, 120 k-points, 960-point k-mesh for the density of states): 9 s on 16 vCPUs (AMD EPYC).", "r²SCAN+SOC single point with density of states (10 atoms, 120 k-points, 960-point k-mesh for the density of states): 35 s on 16 vCPUs (AMD EPYC).", "Together these used 37 vCPU-minutes."]}}